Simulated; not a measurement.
{"formula": "RbLaF4", "space_group": "Pnma", "property": "Seebeck coefficient against doping and temperature", "of": {"carriers": "electrons"}, "method": {"name": "Boltzmann equation at a constant relaxation time, on r²SCAN's bands with spin–orbit coupling", "program": "The DFT code and BoltzTraP2 26.3.1", "known_error": "In our only tests with gaps over 1 eV in r²SCAN, on three oxides and TiCoSb, whose gaps reach 2.2 eV, it fell short of all 14 measured coefficients, typically by a third. Our checks add no k-points between the lines that a note describes, so a value can occasionally be off by several times what they show, above all where many bands cross near an edge, as in a supercell."}, "notes": ["Each mass is that of one parabolic band with as many electrons and the same conductivity or Seebeck coefficient.", "While one sign of carrier conducts, the coefficient depends on how the relaxation time changes with energy, and not on its length. The second set of values has scattering in proportion to the density of states, which in doped crystals missed measurements by more, nearly always falling short, and sometimes had the wrong sign.", "Doping only moves the Fermi level in the static crystal's bands, which is crude at 10²¹ per cm³. Phonon drag and polarons are left out, and whether the crystal can be so doped or so heated isn't calculated.", "The remaining notes are on the crystal's structure and ground state.", "The gap of a halide in r²SCAN is typically 25 to 35% too narrow, by our tests."], "caution": "Some of these results are doubtful; see the notes after them.", "structure": {"cell": {"a": 6.466, "b": 3.858, "c": 16.136}, "sites": [["Rb", "4c", 0.2237, 0.25, 0.2009], ["La", "4c", 0.2519, 0.25, 0.9413], ["F", "4c", 0.0957, 0.25, 0.8108], ["F", "4c", 0.1085, 0.25, 0.3692], ["F", "4c", 0.1344, 0.25, 0.5375], ["F", "4c", 0.4997, 0.25, 0.4436]], "relaxed_in": "r²SCAN", "starting_structure": "a measured one from the Crystallography Open Database"}, "values": {"net_doping_per_cm3": [1e+18, 1e+19, 1e+20, 1e+21], "seebeck_coefficient_microvolt_per_K": {"300 K": [-855, -656, -458, -257], "600 K": [-908, -709, -511, -312], "900 K": [-939, -741, -542, -344]}, "seebeck_coefficient_with_scattering_by_density_of_states_microvolt_per_K": {"300 K": [-852, -653, -454, -253], "600 K": [-902, -703, -505, -306], "900 K": [-934, -736, -537, -339]}, "seebeck_coefficient_by_axis_microvolt_per_K": {"a": {"300 K": [-909, -710, -512, -318], "600 K": [-973, -774, -576, -378], "900 K": [-984, -786, -587, -388]}, "b": {"300 K": [-852, -653, -455, -253], "600 K": [-902, -704, -505, -306], "900 K": [-934, -736, -537, -339]}, "c": {"300 K": [null, null, null, null], "600 K": [null, null, null, null], "900 K": [null, null, null, null]}}, "conductivity_over_relaxation_time_1e18_per_ohm_m_s": {"300 K": [0.00027, 0.0027, 0.027, 0.26], "600 K": [0.00014, 0.0014, 0.014, 0.13], "900 K": [9.2e-05, 0.00092, 0.0092, 0.09]}, "conductivity_over_relaxation_time_by_axis_1e18_per_ohm_m_s": {"a": {"300 K": [3.8e-05, 0.00038, 0.0037, 0.036], "600 K": [3.3e-05, 0.00033, 0.0033, 0.033], "900 K": [2.9e-05, 0.00029, 0.0029, 0.029]}, "b": {"300 K": [0.00076, 0.0076, 0.076, 0.73], "600 K": [0.00037, 0.0037, 0.037, 0.36], "900 K": [0.00025, 0.0025, 0.024, 0.24]}, "c": {"300 K": [null, null, null, null], "600 K": [null, null, null, null], "900 K": [null, null, null, null]}}, "fermi_level_above_the_conduction_band_bottom_eV": {"300 K": [-0.23, -0.17, -0.11, -0.05], "600 K": [-0.5, -0.38, -0.26, -0.14], "900 K": [-0.77, -0.59, -0.42, -0.24]}, "conductivity_mass_in_electron_masses": {"300 K": [100, 100, 110, 110], "600 K": [210, 210, 210, 210], "900 K": [310, 310, 310, 310]}, "seebeck_mass_in_electron_masses": {"300 K": [16, 16, 16, 15], "600 K": [12, 12, 12, 12], "900 K": [11, 11, 10, 10]}, "highest_power_factor_over_relaxation_time_1e10_W_per_m_K2_s": {"300 K": 1.7, "600 K": 1.3, "900 K": 1.1}, "doping_at_that_power_factor_per_cm3": {"300 K": 1e+21, "600 K": 1e+21, "900 K": 1e+21}, "seebeck_coefficient_at_that_power_factor_microvolt_per_K": {"300 K": -257, "600 K": -312, "900 K": -344}, "gap_of_these_bands_eV": 7.09}, "ground_state": {"method": "r²SCAN", "program": "dft", "energy_above_hull_meV_per_atom": 0, "magnetic_order": "none"}, "notes_on_the_results": {"notes": ["The electrons are so heavy that they may hop rather than move in bands, which the calculation assumes.", "The bands have a gap of 7.09 eV, against a gap of 7.12 eV without spin–orbit coupling. r²SCAN puts empty f bands too low and filled ones too high, so these results would be unreliable if the narrow f bands of La lay near a band edge, which this calculation doesn't tell.", "The sums count the calculated bands' states within 1.2 eV of the band edges, with BoltzTraP2's limit on the Fermi function's argument (fd._FD_XMAX) set to 60. For the second set, our script finds the mean squared velocity at each energy in bins of 0.005 meV, on up to eight randomly shifted k-meshes. Some of the higher conduction bands in that range were left out, which can make the values at 900 K slightly off.", "BoltzTraP2 interpolated the bands from 162 k-points that symmetry leaves distinct, and misses further points near the edges by about 2 meV. The crystal's lattice planes lie up to 16.1 Å apart, so each k-point near a band edge was put on a line of 16 across the zone, at right angles to those planes. As a check, the sums were repeated with lines of half as many, and with a Fourier series that is smoother from one line to the next, each time with other random shifts. That changes the given tables of Seebeck coefficients and conductivities by 1% or less, with a coefficient's size taken as at least 86 μV/K and at most 500. Any that it changes by over 5%, or doesn't give, is null, as is an axis's coefficient wherever its conductivity is. So is any mass or power factor that rests on one, or itself changes by over 10%, or whose best doping isn't settled.", "The values without an axis are for grains of all orientations side by side. It can conduct under 5% as well along a and along c as it does at best, so the coefficient there is of little use.", "The highest power factor is sought among the dopings of 10¹⁷ to 10²¹ per cm³ that give the coefficient the carriers' own sign, and leave the Fermi level within 0.5 eV of the gap. At 300, 600 and 900 K it is still rising at one of those limits."]}, "run_times": {"this_property": ["r²SCAN+SOC single point with band energies, 2 runs (24 atoms, 24 k-points): 21 s (bands at 27 k-points) and 51 s (bands at 40 k-points) on 16 vCPUs.", "r²SCAN+SOC single point with band energies (24 atoms, 24 k-points, bands at 141 k-points): 91 s on 16 vCPUs (Intel Xeon).", "BoltzTraP2, band interpolation and Boltzmann transport, 3 runs (24 atoms, 56 bands): from 72 s (90 irreducible k-points) to 1.9 min (162 irreducible k-points) on 4 vCPUs (AMD EPYC), summing to 4.5 min.", "Together these used 61 vCPU-minutes."]}}